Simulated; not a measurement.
{"material": "Pmc2₁ ScAlN₂(100) on P6₃mc MoN(11-20)", "what": "A dielectric film's permittivity, and the inverse capacitance of its ideal interface, calculated in r²SCAN+rVV10", "check_against_measurements": "The interface capacitance from this method failed its check against measurements, so it is only an ideal, abrupt interface's and shouldn't be taken for a real device's. On six measured capacitors it did worse than guessing, being about 60 m²/F too low for two of amorphous Al₂O₃, for which sapphire stood in, and from 7 too low to 9 too high for the others. The permittivities were far better than guessing, but also missed the bars that were set beforehand: the static one through a few crystals with soft modes, and the electronic one narrowly.", "cell": {"method": "Both lattices are from r²SCAN+rVV10 in VASP, and the electrode is strained to fit the film. This is the pair's smallest fit, whose faces needn't be those that would grow. The learned potential PET-MAD, with D3's dispersion, relaxed 96 placings and chose the endings and how the two lie. r²SCAN+rVV10 in our DFT code then relaxed the stack to 0.01 eV/Å, within any symmetry that it nearly had, and with the electrode's last 3 Å held where that potential left it. The DFT runs have no spin. It wasn't searched for unstable modes, and nothing tests whether the two would react.", "film": {"bulk_lattice_lengths_A": [3.322, 5.916, 4.934], "atoms": 112, "thickness_between_outer_atoms_A": 21.7, "plane_at_the_interface_before_relaxing": "4 Al and 4 N"}, "electrode": {"bulk_lattice_lengths_A": [5.733, 5.733, 5.637], "atoms": 64, "thickness_between_outer_atoms_A": 9.8, "plane_at_the_interface_before_relaxing": "4 Mo and 4 N", "strain_in_the_plane": "+4.9% and −0.6%"}, "shortest_distance_across": "1.89 Å, from the electrode's N to the film's Al"}, "warnings": ["The film is one ordered cell that stands in for an alloy, and its face is named on that cell's axes."], "with_frozen_ions": {"method": "r²SCAN+rVV10, with electrons and then holes drawn in by a charged sheet over the film. The ions are frozen.", "program": "our DFT code", "no_value": "The gate changed the filling of the film's own levels by more than our limit, which is 2% of the added carriers, with both electrons and holes. That says nothing of a real stack's leakage, since this functional's gaps are too narrow and the levels may belong to the film's cut faces."}, "bulk_crystal": {"method": "The dielectric response of the film's bulk crystal in r²SCAN+rVV10, along the film's normal, at 0 K and in a fixed cell", "program": "our DFT code", "known_error": "Against measurements, the electronic value was 5% too high on average (41 crystals). The static one was a median of 5% off (43), but up to 60% too high where a mode is soft, and over three times too high in rutile.", "pressure_at_this_lattice_GPa": -0.7, "static_permittivity": 10.5, "electronic_permittivity": 5.41}, "structure": {"about": "As relaxed above. The first 112 atoms are the film's.", "cell_in_the_plane_A": [[0.0, 5.916], [-9.868, 0.0]], "symbols": "Sc Sc N N Al Al N N Sc Sc N N Al Al N N Sc Sc N N Al Al N N Sc Sc N N Al Al N N Sc Sc N N Al Al N N Sc Sc N N Al Al N N Sc Sc N N Al Al N N Sc Sc N N Al Al N N Sc Sc N N Al Al N N Sc Sc N N Al Al N N Sc Sc N N Al Al N N Sc Sc N N Al Al N N Sc Sc N N Al Al N N Sc Sc N N Al Al N N Mo Mo N N N N Mo Mo Mo Mo Mo Mo N N N N Mo Mo N N N N Mo Mo Mo Mo Mo Mo N N N N Mo Mo N N N N Mo Mo Mo Mo Mo Mo N N N N Mo Mo N N N N Mo Mo Mo Mo Mo Mo N N N N", "positions_A": "-0.02 4.77 38.94; -2.49 0.88 38.94; -2.87 4.82 38.79; -0.40 0.83 38.79; -2.40 3.79 37.27; -4.87 1.86 37.27; -0.51 3.66 37.32; -2.98 2.00 37.31; -0.01 4.76 35.64; -2.48 0.90 35.63; -2.79 4.70 35.59; -0.32 0.96 35.58; -2.37 3.77 33.95; -4.84 1.89 33.95; -0.49 3.67 33.96; -2.96 1.99 33.96; 0.00 4.76 32.31; -2.46 0.91 32.30; -2.77 4.71 32.29; -0.31 0.96 32.28; -2.37 3.78 30.64; -4.84 1.90 30.64; -0.49 3.67 30.64; -2.95 2.01 30.63; 0.01 4.77 28.99; -2.46 0.92 28.97; -2.77 4.72 28.98; -0.30 0.97 28.97; -2.37 3.80 27.33; -4.83 1.91 27.32; -0.49 3.68 27.33; -2.95 2.02 27.31; 0.01 4.78 25.68; -2.46 0.94 25.65; -2.77 4.74 25.67; -0.30 0.99 25.65; -2.37 3.81 24.02; -4.83 1.93 24.01; -0.49 3.70 24.01; -2.95 2.04 23.98; 0.00 4.82 22.37; -2.47 0.97 22.30; -2.77 4.76 22.37; -0.31 1.02 22.34; -2.36 3.85 20.71; -4.85 1.98 20.72; -0.49 3.75 20.71; -2.96 2.07 20.62; -9.84 4.89 19.07; -2.53 1.02 18.90; -2.74 4.82 19.08; -0.39 1.07 19.10; -2.24 3.93 17.46; -4.99 2.06 17.59; -0.38 3.86 17.41; -3.13 2.16 17.21; -4.95 4.77 38.94; -7.42 0.88 38.94; -7.80 4.82 38.79; -5.34 0.83 38.79; -7.34 3.79 37.27; -9.81 1.86 37.27; -5.45 3.66 37.32; -7.91 2.00 37.31; -4.95 4.76 35.64; -7.41 0.90 35.63; -7.72 4.70 35.59; -5.25 0.96 35.58; -7.31 3.77 33.95; -9.77 1.89 33.95; -5.42 3.67 33.96; -7.89 1.99 33.96; -4.93 4.76 32.31; -7.40 0.91 32.30; -7.71 4.71 32.29; -5.24 0.96 32.28; -7.30 3.78 30.64; -9.77 1.90 30.64; -5.42 3.67 30.64; -7.89 2.01 30.63; -4.93 4.77 28.99; -7.40 0.92 28.97; -7.70 4.72 28.98; -5.24 0.97 28.97; -7.30 3.80 27.33; -9.77 1.91 27.32; -5.42 3.68 27.33; -7.89 2.02 27.31; -4.93 4.78 25.68; -7.40 0.94 25.65; -7.71 4.74 25.67; -5.24 0.99 25.65; -7.30 3.81 24.02; -9.77 1.93 24.01; -5.42 3.70 24.01; -7.88 2.04 23.98; -4.93 4.82 22.37; -7.40 0.97 22.30; -7.71 4.76 22.37; -5.24 1.02 22.34; -7.30 3.85 20.71; -9.78 1.98 20.72; -5.42 3.75 20.71; -7.90 2.07 20.62; -4.91 4.89 19.07; -7.46 1.02 18.90; -7.67 4.82 19.08; -5.33 1.07 19.10; -7.17 3.93 17.46; -0.06 2.06 17.59; -5.32 3.86 17.41; -8.06 2.16 17.21; -6.33 3.49 6.17; -1.66 0.53 6.17; -0.02 4.92 6.00; -7.97 1.97 6.00; -4.95 4.92 6.00; -3.03 1.97 6.00; -1.40 3.49 6.17; -6.59 0.53 6.17; -4.01 3.38 7.27; -3.98 0.42 7.26; -8.92 0.42 7.26; -8.95 3.38 7.27; -0.67 1.87 7.31; -7.32 4.83 7.31; -5.61 1.87 7.31; -2.39 4.83 7.31; -1.43 3.39 8.77; -6.56 0.43 8.77; -4.83 4.95 8.75; -3.16 1.99 8.75; -9.76 4.95 8.75; -8.09 1.99 8.75; -6.36 3.39 8.77; -1.63 0.43 8.77; -9.03 3.38 10.11; -8.82 0.42 10.10; -3.89 0.42 10.10; -4.09 3.38 10.11; -5.65 1.82 10.16; -2.34 4.78 10.16; -0.72 1.82 10.16; -7.27 4.78 10.16; -6.37 3.40 11.66; -1.63 0.44 11.64; -9.75 4.95 11.56; -8.10 1.98 11.54; -4.82 4.95 11.56; -3.17 1.98 11.54; -1.44 3.40 11.66; -6.57 0.44 11.64; -4.04 3.34 12.90; -3.92 0.38 12.96; -8.85 0.38 12.96; -8.97 3.34 12.90; -0.67 1.83 12.99; -7.30 4.79 13.01; -5.60 1.83 12.99; -2.37 4.79 13.01; -1.49 3.36 14.35; -6.49 0.41 14.35; -4.83 4.97 14.40; -3.12 1.99 14.32; -9.77 4.97 14.40; -8.05 1.99 14.32; -6.42 3.36 14.35; -1.55 0.41 14.35; -9.04 3.35 15.56; -8.71 0.45 15.55; -3.78 0.45 15.55; -4.11 3.35 15.56; -5.48 1.69 15.77; -2.50 4.82 15.82; -0.55 1.69 15.77; -7.44 4.82 15.82"}, "run_times": ["structure search with the learned potential PET-MAD and D3 (176 atoms): 491 s on 16 vCPUs (Intel Xeon).", "r²SCAN+rVV10 relaxation of the stack in our DFT code (176 atoms): 1,086 s on 16 vCPUs (AMD EPYC).", "r²SCAN+rVV10 gating of the stack with frozen ions in our DFT code, 2 runs (176 atoms): 641 to 674 s each on 32 vCPUs (AMD EPYC).", "r²SCAN+rVV10 dielectric response of the bulk crystal in our DFT code (8 atoms): 21 s on 16 vCPUs (AMD EPYC)."]}